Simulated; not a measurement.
{"formula": "Y6CP2Se3", "space_group": "C2/m", "property": "optical response and colour of a metal", "method": {"name": "r²SCAN", "program": "dft", "known_error": "In our tests on 21 metals, its reflectance near 633 nm missed the measured one by 4 percentage points in the median, but by 19 to 28 in copper, TiN and AuAl₂, and in an earlier test by 38 in VN."}, "notes": ["The spectrum is that of independent particles, without local fields or spin–orbit coupling. The free electrons' damping isn't calculated, but taken as 0.1 eV. The transitions between bands are smeared by 0.1 eV, and their lifetimes, which would smooth peaks and dips, are left out.", "A reflectance is a flat surface's at normal incidence, and the colour is that of its mirror reflection in daylight. They and ε are means over polarisations. The film is free-standing and has that mean ε, and the sunlight is AM1.5G. The sphere is far smaller than the wavelength, and a value for a range is a mean over photon energy.", "The lowest plasmon is taken as the first energy at which ε₁ rises through zero with an ε₂ under 2, or under 5 if that zero is sharp. The strongest peak of energy loss can lie far higher."], "structure": {"cell": {"a": 17.482, "b": 3.939, "c": 8.072, "beta": 104.48}, "sites": [["Y", "4i", 0.1486, 0, 0.0839], ["Y", "4i", 0.1691, 0, 0.5736], ["Y", "4i", 0.4983, 0, 0.7864], ["C", "2a", 0, 0, 0], ["P", "4i", 0.3343, 0, 0.6681], ["Se", "2c", 0, 0, 0.5], ["Se", "4i", 0.3304, 0, 0.1639]], "relaxed_in": "r²SCAN", "starting_structure": "a calculated one from the Alexandria database"}, "values": {"unscreened_plasma_energy_of_free_electrons_eV": 3.72, "least_unscreened_plasma_energy_over_polarisations_eV": 3.21, "polarisation_of_plasmon_and_onset": "in the direction in which the crystal conducts best", "lowest_plasmon_eV": 1.47, "interband_onset_eV": null, "width_of_clear_window_above_plasmon_eV": 0.0, "reflectance_percent": {"450 nm": 27, "550 nm": 25, "633 nm": 21, "650 nm": 19}, "permittivity_at_633_nm": {"ε1": 6.3, "ε2": 2.6}, "interband_ε2": {"0.5 eV": 6.9, "0.75 eV": 3.3, "1 eV": 2.3, "1.25 eV": 1.9, "1.5 eV": 1.7, "2 eV": 2.6, "3 eV": 5.6, "5 eV": 7.9}, "colour_CIELAB": {"L*": 57, "a*": -5, "b*": -5, "C*": 7}, "sunlight_absorbed_by_an_opaque_piece_percent": 64, "daylight_through_a_10_nm_film_percent": 63, "width_of_hyperbolic_range_eV": 0.05, "absorption_of_a_small_sphere_in_water_um2_per_um3": {"400 to 700 nm": 9.0, "700 to 1350 nm": 18}, "mean_interband_ε2_from_800_to_2500_nm": 2.7}, "ground_state": {"method": "r²SCAN", "program": "dft", "energy_above_hull_meV_per_atom": 7, "magnetic_order": "none"}, "notes_on_the_results": {"notes": ["The free electrons' plasma energy is 3.72 eV (4.1 along b, 3.8 at 44° from c and 3.2 at 30° from a). The plasmon is given for light polarised in the direction in which the crystal conducts best. With the transitions between bands, the lowest plasmon lies at 1.47 eV, where that polarisation's ε₁ rises through zero and ε₂, with the free electrons' part, is 1.7.", "Up to 8 eV, the mean ε₂ of the transitions between bands has a local peak of 8.8 at 5.6 eV. For light polarised in the direction in which the crystal conducts best, the ε₂ of the transitions between bands is already over 1 at 0.3 eV, the lowest energy that is looked at, so no onset is given. It is over 1 at the plasmon, so no clear window, in which it would stay under 1, opens there.", "At 633 nm, depending on the polarisation, the reflectance runs from 18 to 23%, a contrast of 5 points.", "Between 0.5 and 5 eV, a small sphere of it in water absorbs with its most prominent peak at 1.26 eV, where its cross-section for each volume is 36 μm² per μm³ and ε is −3.4 + 2.2i for the polarisation that absorbs most. The sphere's plasmon needs ε₁ near −3.5 and a small ε₂.", "From 1.28 eV to 1.33 eV the crystal is hyperbolic: ε₁ is negative for one polarisation and positive for another, and in both larger in size than ε₂. The loss matters least at 1.31 eV, where ε is −2.4 + 2.0i along b and 2.7 + 2.3i at 32° from a. Its lower end is set by the positive ε₁, and just beyond it ε is 2.3 + 2.3i at 34° from a. Its upper end is set by the negative ε₁, and just beyond it ε is −1.9 + 1.9i along b."]}, "run_times": {"this_property": ["r²SCAN single point with independent-particle optics (12 atoms, 240 k-points, 120-point k-mesh for the optics, 171 bands, k·p interpolation between the k-points): 37 s on 16 vCPUs (AMD EPYC)."]}}